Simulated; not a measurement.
{"property": "binding of a point defect to a dislocation", "host": "SiC", "host_structure": "zinc-blende", "dislocation": "30° Shockley partial", "burgers_vector": "1/6⟨112⟩, 1.78 Å long", "line": "⟨110⟩", "glide_plane": "{111}", "core": "C core", "form": "glide set, with its core atoms paired along the line", "defect": "interstitial N", "series": ["Interstitials at the 30° Shockley partial (C core) in 3C-SiC, by defect", "Interstitial N at the dislocations of 3C-SiC, by dislocation"], "definition": "The defect's energy in the perfect crystal less that at its best place found at the core, each over the same cell without it, so that a positive value means attraction. The defect is defined by the atoms added and removed, and may take any shape. The main value has the Fermi level at the middle of each method's own gap, and on each side the charge that HSE06 makes stable there, among those found. The cores' own bands keep their filling.", "cell": "A periodic cell of 576 atoms, 12.3 Å long along the line, has two straight dislocations of opposite sign, joined by a ribbon of intrinsic stacking fault. Each lies 15 Å from the nearest other, and the cell was strained to cancel its mean stress, except along the line. The two cores are chemically unlike. One dislocation takes the defect.", "method": "Plane-wave PAW DFT in our DFT code, at 0 K, with no vibrations or spin–orbit coupling. Every run has a cutoff of 330 eV (the middle of its fade, and below the program's default for many elements) and Gaussian smearing of 0.01 eV. r²SCAN relaxed the structures, at its own lattice. The values in HSE06 and a dielectric-dependent r²SCAN hybrid (15.3% exact exchange, which is 1/ε∞ in r²SCAN) are single points on those. Each supercell's energy follows our DFT code's search for lower electronic states, magnetic ones included. The reference is a perfect supercell of 576 atoms with the same length along the line. Forces are under 0.02 eV/Å, at the k-point (¼, ¼, ¼). Charged cells have Kumagai and Oba's correction, with r²SCAN's static permittivity (a mean of 9.8), and the two cells are aligned by the potential at the atoms farthest from the cores. A charge counts only where our own test finds its carriers bound to the defect, and not spread through the cell or along a core. A carrier that only a hybrid's own relaxation would trap is missed.", "search": "At the core the learned potential PET-MAD made 96 relaxations, from unlike hollows and other places and from random leaps. At each charge of the main search another learned potential relaxed 76 starts. In 248 more in all, the interstitial had changed places with a near atom. DFT relaxed 30 structures: the lowest of those, and at other charges its own lowest and some with a bond opened. The perfect crystal was searched likewise, with 15 in DFT.", "known_errors": "This kind of calculation missed its small check against measurements. In Si, r²SCAN binds neutral O 44% and neutral B 90% more strongly than measured, and neutral Au 53% more weakly, though measurements average over sites. A weaker check of sites, mostly against images of nitride alloys, passed with 9 of 10: in eight cases in GaN, AlN and diamond (four from one experiment) r²SCAN puts the solute on the observed side of the core, as its size alone would, and in GaN it picks the dislocation that gathers more Al, but not the one that gathers more Mg. Binding energies in other hosts, and the charge levels, are unchecked. In 15 repeats, a cell with 1.8 times the atoms changed r²SCAN's binding by 0.025 eV (3%) on average, and by up to 0.08 eV (20%) for a charged dopant in GaAs. In 5, a longer line changed it by 0.016 eV (1%) on average. In 29 random cases, two searches from different seeds, one twice as wide and neither with exchanges of atoms, gave main values within 0.05 eV in 25. For a vacancy and an interstitial in SiC they differed by 0.6 and 0.7 eV (19 and 66%). In 6 cases the energy at some charge differed by over 0.1 eV, so the other charges and the levels are less sure. On 67 bindings in 14 semiconductors, r²SCAN in VASP differed by 0.024 eV (2%) on average, and at most by 0.18 eV (43%), for Cu in InP. That leaves out five in which VASP ended in another spin state, and those in which it gave no value. In 58 tests of r²SCAN, PBEsol and RPBE on small cells, these settings gave forces within 0.5% of those at 600 eV with the default cores.", "doubts": ["Some of these results are doubtful; see the notes after them."], "charge": {"at_the_core": 1, "in_the_perfect_crystal": 1}, "binding_energy_eV": {"r²SCAN": 4.32, "HSE06": 4.0, "dielectric-dependent r²SCAN hybrid": 4.29}, "agreement": "All find attraction. They span 0.32 eV, or 8% of their mean size.", "by_charge": {"+3": {"r²SCAN at the core": "1 C + 1 Si at 1.45–1.82 Å, 0.0 μB, but not stable while the clean core is neutral, so the core itself may hold these carriers", "r²SCAN in the perfect crystal": "4 Si at 1.87–1.92 Å, 0.0 μB"}, "+2": {"r²SCAN at the core": "3 Si at 1.72–1.77 Å, 1.0 μB", "r²SCAN in the perfect crystal": "4 Si at 1.88–1.92 Å, 1.0 μB", "binding_eV": {"r²SCAN": 4.49, "HSE06": 4.21}}, "+1": {"r²SCAN at the core": "3 Si at 1.71–1.76 Å, 0.0 μB", "r²SCAN in the perfect crystal": "1 C + 2 Si at 1.32–1.76 Å, 0.0 μB", "binding_eV": {"r²SCAN": 4.32, "HSE06": 4.0}}, "0": {"r²SCAN at the core": "3 Si at 1.72–1.76 Å, 1.0 μB", "r²SCAN in the perfect crystal": "1 C + 2 Si at 1.39–1.70 Å, 1.0 μB", "binding_eV": {"r²SCAN": 4.09, "HSE06": 3.73}}, "−1": {"r²SCAN at the core": "3 Si at 1.73–1.76 Å, 0.0 μB", "r²SCAN in the perfect crystal": "1 C + 2 Si at 1.42–1.77 Å, 0.0 μB, and metastable, as freeing carriers to a band gains 0.08 eV"}, "−3": {"r²SCAN at the core": "leaves electrons in a band", "r²SCAN in the perfect crystal": "not calculated"}}, "charge_levels": {"about": "Transitions between the charges that count, in eV above the perfect crystal's valence edge, so with no shallow, hydrogen-like ones. HSE06 has only the charges that r²SCAN makes stable, or nearly so, in or near its gap, at the core or in the crystal. The core's are given only within the window in which the clean core stays neutral, as judged by the clean array's bands and by opening a bond to trap two carriers.", "r²SCAN": {"crystal's_gap": 1.72, "in_the_perfect_crystal": {"+3/+2": 0.5, "+2/+1": 0.58, "+1/0": 0.74}, "window": [0.49, 1.72], "at_the_core": {"+2/+1": 0.75, "+1/0": 0.97, "0/−1": 1.51}, "binding_eV_with_the_Fermi_level_at_the_window's_ends": [4.48, 4.3]}, "HSE06": {"crystal's_gap": 2.23, "in_the_perfect_crystal": {"+3/+2": 0.84, "+2/+1": 0.9, "+1/0": 1.12, "0/−1": 2.2}, "window": [0.53, 2.23], "at_the_core": {"+2/+1": 1.11, "+1/0": 1.39, "0/−1": 1.87}, "binding_eV_with_the_Fermi_level_at_the_window's_ends": [3.9, 4.06]}}, "by_place": {"about": "r²SCAN's binding at each unlike place that it relaxed, with the charge −1 there and in the perfect crystal.", "columns": ["x from the core's middle (Å)", "y", "the clean site's volume (% over the crystal's)", "nearest atoms", "binding (eV)"], "rows": [[-0.2, -0.6, 1.6, "3 Si at 1.73–1.76 Å", 4.39], [-0.1, -0.5, 1.6, "3 Si at 1.74–1.75 Å", 4.13], [0.0, -0.5, 2.2, "3 Si at 1.70–1.80 Å", 3.53], [0.1, -0.8, 1.1, "1 C + 2 Si at 1.49–1.70 Å", 3.2], [-0.2, 0.1, 2.3, "2 C at 1.51–1.52 Å", 2.94], [-0.3, 0.1, 1.7, "1 C + 2 Si at 1.47–1.81 Å", 2.48]]}, "structures_in_r²SCAN": {"about": "Of the main states. Atoms are given in Å from the guest, with z along the line, and at the core y normal to {111}. The crystal's nearest neighbours are 1.89 Å apart. An interstitial's clean site is the six nearest atoms of the clean cell. A Löwdin charge depends on its basis, and suits only a comparison of the two places.", "clean_core": {"period_ang": 6.16, "in_6.16_ang_of_line": {"rings_of_3_4_5_or_7_atoms": {"5": 3}, "atoms_without_their_four_usual_neighbours": {"C bonded to 1 C and 3 Si": 2}}, "shortest_and_longest_bonds_ang": {"Si–C": [1.81, 1.98], "C–C": [1.74, 1.74]}, "least_and_greatest_bond_angle_deg": [89, 128]}, "at_the_core": {"ang_from_the_core's_middle": 0.6, "side": "the extra half-plane's (compressed)", "clean_site's_Voronoi_volume_percent_over_the_crystal's": 1.6, "electron's_potential_energy_at_the_clean_site_over_the_far_atoms'_eV": -0.26, "nearest_atoms": "3 Si at 1.71–1.76 Å", "host_atoms_that_moved_over_0.3_bonds": 3, "Lowdin_charge_e": -0.98, "moment_added_to_the_cell_muB": 0.0, "charge_correction_eV": 0.09, "atoms": ["N 0.00 0.00 0.00", "Si -1.50 0.80 0.22", "Si 1.56 0.76 -0.28", "Si -0.02 -1.76 0.03", "C -1.34 0.18 2.41", "C 2.49 0.16 1.29", "C -2.56 0.16 -1.15", "C 0.84 -2.37 -1.52", "C -0.16 0.04 2.96", "C 0.84 -2.38 1.56", "C -1.77 -2.39 0.19", "C 1.38 2.63 -0.50", "C -1.37 2.62 0.73", "C 2.49 0.17 -1.77", "C -2.50 0.07 1.80", "Si -1.60 0.79 -2.65", "C -0.08 0.08 -3.24", "Si 1.62 0.81 2.79"]}, "in_the_perfect_crystal": {"nearest_atoms": "1 C + 2 Si at 1.32–1.76 Å", "host_atoms_that_moved_over_0.3_bonds": 1, "Lowdin_charge_e": -0.62, "moment_added_to_the_cell_muB": 0.0, "guest's_Hirshfeld_moment_muB": 0.11, "charge_correction_eV": 0.1, "atoms": ["N 0.00 0.00 0.00", "C 1.08 -0.76 0.00", "Si -0.48 0.38 1.65", "Si -0.52 0.32 -1.65", "Si 0.67 -2.55 -0.05", "Si 2.63 0.21 0.05", "C -0.36 2.16 -1.56", "C -2.16 -0.38 1.56", "C -0.36 2.21 1.59", "C -2.20 -0.40 -1.59", "Si -1.23 2.78 0.01", "Si -3.04 0.24 -0.01", "C 0.55 -0.41 -3.02", "C 0.57 -0.39 3.02", "C -1.17 -2.91 -0.02", "C 2.35 2.07 0.02"]}}, "notes_on_the_results": {"doubts": ["Atoms over two bonds from the defect moved by up to 1.2 Å, so the core has shifted or been rebuilt, and the value holds for one defect in each 12 Å of line."]}, "run_times": ["r²SCAN relaxation of the host alone in the dipole's cell, with a search for lower electronic states, in our DFT code (576 atoms): 290 s on 16 vCPUs (AMD EPYC).", "a search of a defect's sites and shapes, with the learned potential PET-MAD, 2 runs (576 atoms): 389 to 925 s each on 16 vCPUs (AMD EPYC, Intel Xeon).", "r²SCAN relaxation of the defect in the dipole's cell, with a search for lower electronic states, in our DFT code, 30 runs (577 atoms): 20 to 72 s each on one H100.", "relaxations with a learned potential, and not DFT, 21 runs (577 atoms): 9 to 24 s each on one shared H100.", "r²SCAN relaxation of the host after the guest has left, in the dipole's cell, with a search for lower electronic states, in our DFT code, 10 runs (576 atoms): 20 to 27 s each on one H100.", "HSE06 single point of the defect in the dipole's cell, with a search for lower electronic states, in our DFT code, 4 runs (577 atoms): 31 to 33 s each on one H100.", "HSE06 single point of the host alone in the dipole's cell, with a search for lower electronic states, in our DFT code (576 atoms): 27 s on one H200.", "r²SCAN relaxation of carriers that the clean core traps, in the dipole's cell, with a search for lower electronic states, in our DFT code, 2 runs (576 atoms): 24 to 25 s each on one H100.", "HSE06 single point of carriers that the clean core traps, in the dipole's cell, with a search for lower electronic states, in our DFT code (576 atoms): 36 s on one H100.", "dielectric-dependent r²SCAN hybrid single point of the defect in the dipole's cell, with a search for lower electronic states, in our DFT code (577 atoms): 40 s on one H100.", "dielectric-dependent r²SCAN hybrid single point of the host alone in the dipole's cell, with a search for lower electronic states, in our DFT code (576 atoms): 38 s on one H200.", "r²SCAN relaxation of the host alone in the perfect supercell, with a search for lower electronic states, in our DFT code (576 atoms): 245 s on 16 vCPUs (AMD EPYC).", "r²SCAN relaxation of the defect in the perfect supercell, with a search for lower electronic states, in our DFT code, 15 runs (577 atoms): 19 to 108 s each on one H100.", "HSE06 single point of the defect in the perfect supercell, with a search for lower electronic states, in our DFT code, 5 runs (577 atoms): 30 to 57 s each on one H100.", "HSE06 single point of the host alone in the perfect supercell, with a search for lower electronic states, in our DFT code (576 atoms): 29 s on one H200.", "dielectric-dependent r²SCAN hybrid single point of the defect in the perfect supercell, with a search for lower electronic states, in our DFT code (577 atoms): 72 s on one H100.", "dielectric-dependent r²SCAN hybrid single point of the host alone in the perfect supercell, with a search for lower electronic states, in our DFT code (576 atoms): 36 s on one H200."]}